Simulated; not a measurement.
{"formula": "Y3FeO6", "space_group": "Cmc2_1", "property": "lattice thermal conductivity", "of": {"temperature_K": 600}, "method": {"name": "the phonons' Boltzmann equation with three-phonon, four-phonon and isotope scattering but none by spins, and wave-like tunnelling between branches, on forces from r²SCAN+U", "program": "The DFT code, phono3py 4.13 and FourPhonon 1.3, with our own scripts for the force constants", "known_error": "In our test of r²SCAN near 300 K on 7 crystals with such strongly damped phonons, it was typically a factor of 1.4 from the measured value, and mostly too low. None of those was a metal or a magnet, or held hydrogen."}, "notes": ["The crystal is taken as perfectly ordered, and any mixing of its elements on one kind of site, as in a solid solution, would usually lower the conductivity, and greatly if their masses differ widely.", "The conductivity is a mean over directions, for the perfect lattice as it is at 0 K, whether or not that survives to this temperature.", "The force constants were fitted to the forces in 70 randomly displaced supercells, with Born charges found by perturbation theory with PBEsol+U, on the crystal as relaxed in that, with a U of 3.5 eV on Fe.", "The forces are those of the ferromagnetic state that was calculated, at 0 K. Heat that the spins carry is left out, and so is their scattering of phonons. That scattering would lower the lattice's part, above all where the spins are disordered. In our test at 300 K, MnF₂, MnO and MnTe, and NiO and Fe₂O₃ with a U, came out at 0.7 to 1.4 times their measured conductivities, but Cr₂O₃ at 3.4 times.", "The strongest bonds set the cubic forces' share, which says little of a loosely held atom.", "The carriers' medians are weighted by the heat that each mode carries, and that of the free path needn't be the product of the other two. These medians follow whichever modes still carry the heat, so more scattering can raise them.", "Branches are counted from the lowest at each wavevector.", "The phonons' mesh has 270 wavevectors, and a listed mode's share of the heat is that of all its equivalent wavevectors together. The modes nearest Γ also stand for the longer waves that the mesh misses, so their shares, and those of the lowest frequencies, depend on the mesh.", "Tunnelling between branches is in the conductivity, and is left out of the shares of the heat and of the medians.", "An element's sites are numbered in the order in which the structure lists them.", "The heat capacity and the diffusivity too are the vibrations' alone.", "Wavevectors q are in the reciprocal axes of the conventional cell. After ≡ comes the shortest equivalent one.", "The remaining notes are on the crystal's structure and ground state.", "In our tests on oxides, the gap in r²SCAN with a U missed measured ones by 0.5 eV on average, and was about as often too wide as too narrow.", "r²SCAN+U can choose the wrong magnetic order, or give one to a crystal that really has none."], "caution": "Some of these results are doubtful; see the notes after them.", "structure": {"cell": {"a": 8.841, "b": 11.089, "c": 5.436}, "sites": [["Y", "4a", 0, 0.1024, 0], ["Y", "8b", 0.1932, 0.3946, 0.0464], ["Fe", "4a", 0, 0.3077, 0.5762], ["O", "4a", 0, 0.2839, 0.233], ["O", "4a", 0, 0.4611, 0.733], ["O", "8b", 0.1582, 0.236, 0.758], ["O", "8b", 0.1607, 0.0166, 0.2734]], "relaxed_in": "r²SCAN+U (U = 2.5 eV on Fe)", "starting_structure": "a calculated one from the Alexandria database"}, "values": {"conductivity_W_per_m_K": 2.9, "conductivity_by_axis_W_per_m_K": {"a": 2.7, "b": 2.3, "c": 3.7}, "isotopically_pure_conductivity_W_per_m_K": 2.9, "conductivity_in_100_nm_grains_W_per_m_K": 2.4, "conductivity_by_axis_within_one_100_nm_grain_W_per_m_K": {"a": 2.2, "b": 1.9, "c": 2.9}, "frequency_below_which_heat_is_carried_in_100_nm_grains_cm-1": {"50%": 72, "90%": 235}, "percent_of_heat_by_the_lowest_three_branches_in_100_nm_grains": 68, "lattice_thermal_diffusivity_mm2_per_s": 0.99, "isochoric_heat_capacity_MJ_per_m3_K": 2.92, "heat_carriers": {"median_free_path_nm": 21, "median_speed_km_per_s": 3.3, "median_lifetime_ps": 4.9, "percent_of_heat_capacity_that_carries_half_the_heat": 0.47}, "frequency_below_which_heat_is_carried_cm-1": {"50%": 68, "90%": 192}, "percent_of_heat_by_frequency_cm-1": {"0 to 50": 26, "50 to 100": 47, "100 to 150": 13, "150 to 200": 5, "200 to 250": 2, "250 to 300": 1, "300 to 350": 1, "over 350": 5}, "percent_of_heat_by_branch": {"1": 17, "2": 33, "3": 24, "4": 5, "5": 2, "6": 1, "7 to 60": 17}, "modes_that_carry_the_most_heat": [{"branch": 3, "at": "q = (0, 0, 1/9)", "equivalent_wavevectors": 2, "frequency_cm-1": 53, "speed_km_per_s": 7.6, "lifetime_ps": 14, "percent_of_heat": 6.2}, {"branch": 2, "at": "q = (1/5, 0, 1/9)", "equivalent_wavevectors": 4, "frequency_cm-1": 43, "speed_km_per_s": 4.1, "lifetime_ps": 18, "percent_of_heat": 4.5}, {"branch": 3, "at": "q = (1/5, 0, 0)", "equivalent_wavevectors": 2, "frequency_cm-1": 53, "speed_km_per_s": 6.8, "lifetime_ps": 9.3, "percent_of_heat": 3.8}, {"branch": 2, "at": "q = (0, 1/3, 1/9)", "equivalent_wavevectors": 4, "frequency_cm-1": 49, "speed_km_per_s": 4.1, "lifetime_ps": 11, "percent_of_heat": 3.4}, {"branch": 3, "at": "q = (1/5, 0, 1/9)", "equivalent_wavevectors": 4, "frequency_cm-1": 68, "speed_km_per_s": 6.4, "lifetime_ps": 5.4, "percent_of_heat": 3.3}, {"branch": 2, "at": "q = (1/5, 1/3, 0)", "equivalent_wavevectors": 4, "frequency_cm-1": 49, "speed_km_per_s": 3.8, "lifetime_ps": 12, "percent_of_heat": 3.3}, {"branch": 2, "at": "q = (1/5, 1/3, 1/9)", "equivalent_wavevectors": 8, "frequency_cm-1": 54, "speed_km_per_s": 3.5, "lifetime_ps": 7.8, "percent_of_heat": 3.1}, {"branch": 3, "at": "q = (0, 1/3, 0)", "equivalent_wavevectors": 2, "frequency_cm-1": 68, "speed_km_per_s": 6.4, "lifetime_ps": 5.7, "percent_of_heat": 2.9}], "heat_capacity_weighted_anharmonic_linewidth_percent_of_frequency": 4.1, "cubic_forces_at_classical_thermal_displacements_percent_of_harmonic": 22, "four_phonon_percent_of_heat_carrying_phonons_scattering": 10, "tunnelling_percent_of_conductivity": 23}, "ground_state": {"method": "r²SCAN+U", "program": "dft", "energy_above_hull_meV_per_atom": 16, "magnetic_order": "ferromagnetic"}, "notes_on_the_results": {"notes": ["The conductivity would be 9% higher without four-phonon scattering, and unchanged in the relaxation-time approximation.", "Our own correction for the longest sound waves, which phono3py's mesh samples poorly, gives 13% of the conductivity.", "The grains' walls are taken to scatter every phonon. The conductivity in grains includes 0.68 W/(m K) of tunnelling, which was calculated again with the walls' scattering added to the modes' widths. The values by axis within one grain include tunnelling.", "Tunnelling isn't calculated again for the mean values without four-phonon scattering and with one isotope of each element, but is held at 0.67 W/(m K).", "By the fitted force constants, the lowest optical mode at Γ is 97 cm⁻¹, with 68% of its kinetic energy on Y (55% on Y2 and 13% on Y1) and 23% on Fe; and the lowest mode of the waves that double the cell, at the zone-boundary point q = (1, 0, 0) ≡ (0, 1, 0), is 71 cm⁻¹, with 64% of its kinetic energy on Y (62% on Y2), 18% on O and 17% on Fe. A mode can be low because its atoms are heavy, so these shares needn't show which atom is held most loosely.", "At 600 K its phonons are strongly damped. Heat then also shifts their frequencies, which is left out, and can change the value by a third or more.", "A separate calculation of its harmonic spectrum, by frozen waves, found no imaginary mode at its own wavevectors."]}, "run_times": {"this_property": ["Drawing of randomly displaced supercells: 2 s on 4 vCPUs (AMD EPYC).", "r²SCAN+U single point, 74 runs (spin-polarised): from 10 s (60 atoms, 4 k-points) to 89 s (100 atoms, 6 k-points) on 16 vCPUs, summing to 32 min.", "PBEsol+U single point (20 atoms, 48 k-points, spin-polarised): 24 s on 4 vCPUs (AMD EPYC).", "PBEsol+U single point (20 atoms, 180 k-points, spin-polarised): 16 s on 16 vCPUs (AMD EPYC).", "PBEsol+U relaxation (20 atoms, 48 k-points, spin-polarised, 6 steps): 17 s on 16 vCPUs (AMD EPYC).", "PBEsol+U single point with band energies, 3 runs (20 atoms, 180 k-points, spin-polarised): from 26 s (bands at 35 k-points) to 32 s (bands at 68 k-points) on 16 vCPUs (AMD EPYC), summing to 85 s.", "PBEsol+U DFPT permittivity and Born charges with their ground state (20 atoms, 54 k-points, further k-points of its own for the field's response, spin-polarised): 41 s on 16 vCPUs (AMD EPYC).", "phono3py and FourPhonon, phonon Boltzmann transport with three-phonon scattering and randomly sampled four-phonon processes, after a fit of force constants to given forces (20 atoms, 270 three-phonon q-points): 7.5 min on 16 vCPUs (AMD EPYC).", "Together these used 11 vCPU-hours."]}}